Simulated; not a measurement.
{"formula": "SrPtGeO5", "space_group": "C2/c", "property": "elastic stiffness", "method": {"name": "r²SCAN, from the stresses under small strains with the atoms relaxed, at 0 K", "program": "dft", "known_error": "In our tests of r²SCAN on semiconductors and insulators without moments, the bulk modulus was typically 6% from the measured one (167 crystals), and the shear modulus 4%, mostly too high (57)."}, "notes": ["The values leave out spin–orbit coupling."], "caution": "Some of these results are doubtful; see the notes after them.", "values": {"bulk_modulus_GPa": null, "shear_modulus_GPa": null, "young_modulus_GPa": null, "poisson_ratio": null, "elastically_stable": null, "elastic_constants_GPa": null, "density_g_per_cm3": 7.02}, "structure": {"cell": {"a": 6.787, "b": 9.234, "c": 7.28, "beta": 115.48}, "sites": [["Sr", "4e", 0, 0.3403, 0.25], ["Pt", "4a", 0, 0, 0], ["Ge", "4e", 0, 0.6944, 0.25], ["O", "4e", 0, 0.085, 0.25], ["O", "8f", 0.1033, 0.2029, 0.6077], ["O", "8f", 0.1911, 0.4263, 0.9293]], "relaxed_in": "r²SCAN", "starting_structure": "a calculated one from the Alexandria database"}, "ground_state": {"method": "r²SCAN", "program": "dft", "energy_above_hull_meV_per_atom": 34, "magnetic_order": "none"}, "notes_on_the_results": {"notes": ["A strain of about 1% moves atoms by up to 0.39 Å, too far for the stresses to be taken as linear in it, so there are no reliable elastic constants. The crystal is very soft along that motion, or unstable. Atoms of the site O1, counting that element's sites in the structure's order, move furthest, one of them roughly along [201], under the strain ε₂ = −1%, ε₄ = +1.5% (x along a and y in the plane of a and b).", "A linear fit to the stresses all the same gives, in GPa, C₁₁ = 186, C₁₂ = 70.2, C₁₃ = 57.2, C₂₂ = 237, C₂₃ = 80.1, C₃₃ = 188, C₄₄ = −83.5, C₅₅ = 72.1, C₆₆ = −25.2, C₁₅ = 52.4, C₂₅ = 13.2, C₃₅ = −24.8, C₄₆ = 113 (atoms relaxed under strains of about 1%, x along a and y in the plane of a and b). By those the crystal would be mechanically unstable, but such a fit can't show that it is. These numbers may be far off, and don't count as results.", "The remaining notes are on the crystal's structure and ground state.", "In our tests on compounds of Rh, Ir, Pd, Pt or Au with oxygen or a halogen, so narrow a gap in r²SCAN was typically 45 to 65% narrower than HSE06's, which may itself be too wide."]}, "run_times": {"this_property": ["r²SCAN relaxation in a fixed cell for the elastic constants, 8 runs (16 atoms, 294 k-points): from 25 s (4 steps) to 80 s (7 steps) on 16 vCPUs (AMD EPYC), summing to 6.5 min."]}}